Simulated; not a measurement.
{"formula": "Li5Pt2H9", "space_group": "I4/mcm", "property": "band gap", "method": {"name": "HSE06, without phonons or spin–orbit coupling, but for the values that name the coupling", "program": "dft", "known_error": "In our tests on nine compounds of Pd, Pt or Ir without moments, none an oxide, fluoride or chloride, HSE06 missed the measured gap by 0.3 eV on average, either way."}, "notes": ["The change that spin–orbit coupling makes to the gap is from HSE06 made self-consistent with it.", "Coordinates of k are in the reciprocal axes of the conventional cell."], "structure": {"cell": {"a": 8.314, "c": 8.465}, "sites": [["Li", "4c", 0, 0, 0], ["Li", "16l", 0.149, 0.649, 0.1581], ["Pt", "8h", 0.3421, 0.8421, 0], ["H", "4d", 0, 0.5, 0], ["H", "32m", 0.0743, 0.2283, 0.1353]], "relaxed_in": "r²SCAN", "starting_structure": "a calculated one from the Materials Project"}, "values": {"band_gap_eV": 0.74, "gap_type": "indirect", "valence_top_at": "zone-boundary point k = (0, 0, 1)", "conduction_bottom_at": "Γ", "least_direct_gap_eV": 1.81, "least_direct_gap_at": "Γ", "band_gap_with_spin_orbit_eV": 0.78, "least_direct_gap_with_spin_orbit_eV": 1.82}, "ground_state": {"method": "r²SCAN", "program": "dft", "energy_above_hull_meV_per_atom": 4, "band_gap_eV": 0.15, "band_gap_with_spin_orbit_eV": 0.17, "magnetic_order": "none"}, "run_times": {"this_property": ["HSE06 single point, 2 runs (32 atoms): 13 s (16 k-points) and 17 s (4×4×4 k-mesh) on 16 vCPUs (AMD EPYC).", "HSE06 single point (32 atoms, 4×4×4 k-mesh): 74 s on 16 vCPUs (AMD EPYC).", "HSE06+SOC single point (32 atoms, 16 k-points): 51 s on 16 vCPUs (AMD EPYC).", "Together these used 41 vCPU-minutes."]}}